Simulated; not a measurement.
{"formula": "VO(PO4)", "space_group": "Cc", "property": "piezoelectric response", "method": {"name": "r²SCAN, from the Berry phases and stresses of strained cells, the Born charges and the vibrations at Γ, at 0 K", "program": "dft", "known_error": "In our tests of r²SCAN on three crystals like wurtzite, d₃₃ was 2 to 20% from the measured one, and a soft crystal's coefficients, or those whose electrons' and atoms' parts largely cancel, can be much further off."}, "notes": ["The coefficients are the independent ones of one domain, in Voigt's notation, with x along a and y in the plane of a and b. e is for a held strain, and d for a free crystal. Both change sign in the inverted crystal.", "The remaining notes are on the crystal's structure and ground state.", "In our tests on thirteen oxides of pentavalent V, the gap in r²SCAN was from 13% narrower than the measured one to 30% wider, and more often wider."], "structure": {"cell": {"a": 7.241, "b": 6.946, "c": 7.253, "beta": 116.2}, "sites": [["V", "4a", 0, 0.2308, 0], ["P", "4a", 0.2084, 0.3753, 0.7094], ["O", "4a", 0.0482, 0.4936, 0.0433], ["O", "4a", 0.0989, 0.2445, 0.7983], ["O", "4a", 0.1932, 0.1548, 0.1932], ["O", "4a", 0.3059, 0.2461, 0.6056], ["O", "4a", 0.3739, 0.4956, 0.8789]], "relaxed_in": "r²SCAN", "starting_structure": "a calculated one from the Materials Project"}, "values": {"largest_longitudinal_e_C_per_m2": 1.1, "largest_longitudinal_d_pC_per_N": 20.4, "largest_shear_d_pC_per_N": 17.8, "size_of_hydrostatic_d_pC_per_N": 15.3, "largest_longitudinal_g_mV_m_per_N": 196, "largest_thickness_coupling_k2_percent": 19.2, "largest_shear_thickness_coupling_k2_percent": 13.7, "largest_clamped_film_e31f_C_per_m2": 0.83, "largest_harvesting_figure_GPa": 6.7, "e_C_per_m2": {"e11": 0.25, "e12": -0.05, "e13": 0.16, "e15": 0.36, "e24": 0.04, "e26": 0.01, "e31": 0.15, "e32": 0.07, "e33": 0.8, "e35": 0.4}, "d_pC_per_N": {"d11": 3.8, "d12": -3.5, "d13": 4.4, "d15": 11.8, "d24": 1.7, "d26": 0.3, "d31": 1.4, "d32": -1.2, "d33": 14.3, "d35": 16.4}, "elastic_constants_GPa": {"C11": 229, "C12": 60.6, "C13": 58.7, "C22": 79.9, "C23": 10.1, "C33": 94.3, "C44": 24.3, "C55": 62.5, "C66": 68.5, "C15": -57.6, "C25": -4.0, "C35": -38.1, "C46": -8.1}}, "ground_state": {"method": "r²SCAN", "program": "dft", "energy_above_hull_meV_per_atom": 0, "magnetic_order": "none"}, "notes_on_the_results": {"notes": ["The longitudinal e is largest in size along (x, y, z) = (0.50, 0.00, 0.86), at +1.10 C/m². Of that, −0.04 comes from the electrons with the atoms held, and +1.14 from the atoms' shifts, to which the vibration at 977 cm⁻¹ (64% O and 35% P, by kinetic energy) gives +0.67.", "A plate's most nearly longitudinal thickness vibration has a coupling k² of up to 19.2%, with the plate's normal along (x, y, z) = (0.45, 0.00, 0.89). Along it, the static permittivity with the cell held is 9.3, and the stiffness against stretching is 61 GPa. A shear thickness vibration's k² is up to 13.7%, with the normal along (x, y, z) = (0.07, 0.00, 1.00). Its motion is along (x, y, z) = (0.89, 0.00, 0.45), with an e of 0.77 C/m² in size and a stiffness at zero field of 38.2 GPa. The static permittivity along that normal is 10.9.", "In a film that its substrate holds in the plane, the transverse coefficient e₃₁,f, which is the charge on its faces for a stretch in the plane, is up to 0.83 C/m² in size, with the film's normal along (x, y, z) = (0.48, 0.00, 0.88). With that normal, e₃₁,f is −0.83 C/m² for a stretch along (x, y, z) = (0.88, 0.00, −0.48), against −0.29 for one across that. Of the −0.83, +0.21 comes from the electrons with the atoms held, and −1.04 from the atoms' shifts, to which the vibration at 977 cm⁻¹ (64% O and 35% P, by kinetic energy) gives −0.90. The harvesting figure e₃₁,f²/ε is up to 6.7 GPa, with the normal along (x, y, z) = (0.48, 0.00, 0.87), where the film's relative permittivity is 11.5.", "In size, the largest longitudinal d is 20.4 pC/N, along (x, y, z) = (0.48, 0.00, 0.87). The largest voltage coefficient g of a plate with electrodes on its faces, which is d over the free crystal's permittivity, both along its normal, is 196 mV m/N, along (x, y, z) = (0.52, 0.00, 0.85). The largest shear coefficient of any cut is 17.8 pC/N in size, with the field along (x, y, z) = (0.57, 0.57, 0.60), and the shear in a plane that contains the field. The hydrostatic coefficient, which is the polarisation that an equal pressure on all sides gives, is 15.3 pC/N in size."]}, "run_times": {"this_property": ["r²SCAN DFPT Γ-point phonons, permittivity and Born charges with their ground state (14 atoms, 96 k-points, further k-points of its own for the field's response): 2.8 min on 4 vCPUs (Intel Xeon 6975P-C).", "r²SCAN single point with Berry-phase polarisation, 9 runs (14 atoms, 100 k-points): 13 to 20 s each on 4 vCPUs (AMD EPYC), summing to 2.5 min.", "Together these used 21 vCPU-minutes."]}}